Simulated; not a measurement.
{"formula": "BaNiGe", "space_group": "C2/m", "property": "orbital make-up of the electronic states", "method": {"name": "r²SCAN, with Löwdin's projections of the states", "program": "our DFT code", "known_error": "In our tests on 61 crystals, our DFT code and VASP agreed within 0.05 eV on a centre and 1 point on a share nine times in ten, but another choice of orbitals often changes a share by 10 to 60% of itself, and typically moves a centre by 0.1 eV, or by 0.3 for an early metal's d and 0.7 for a metal's p."}, "notes": ["Our DFT code projects the states on free atoms' orbitals, made orthogonal by Löwdin's method, and our own script averages over energy, so counts and shares are approximate.", "A shell's centre is the mean energy of the middle 80% of its filled states, over all its element's atoms, and its marks are the means around their 10% and 90% points. Its count includes its share of the bonds, so a formally empty shell has one too.", "Energies are from the Fermi level, and states are counted down to −12 eV, or −17 for Ba 5p, Ge 4s and Ge 4p. A shell may have gaps between its marks, so its centre is a mean and needn't be a level. Weight in a distant band can pull a mark far out, and the centre too.", "Densities of states are of both spins, and are converged to about 5%, except beside narrow peaks and in dips. Those at the Fermi level are averaged over about 0.1 eV, so beside a steep edge they take in its tail.", "The rest of the states lies in shells that aren't named, such as most elements' outer s, or in no orbital, as between the atoms. Most metals' empty p shells aren't projected on, so their neighbours' counts and shares take in part of that weight.", "The empty d shell of Ba is projected on for the shares, and not for the counts.", "The d shell of Ba is wide enough to take in part of the neighbours' states, so its weight at the Fermi level can be too high.", "These states are calculated without spin–orbit coupling, which would split Ba 5p."], "structure": {"cell": {"a": 12.429, "b": 4.174, "c": 6.009, "beta": 103.55}, "sites": [["Ba", "4i", 0.1014, 0, 0.3056], ["Ni", "4i", 0.2097, 0, 0.8881], ["Ge", "4i", 0.3696, 0, 0.1834]], "relaxed_in": "r²SCAN", "starting_structure": "a calculated one from the Alexandria database"}, "values": {"filled_shells": {"Ba 5p": {"electrons_per_atom": 6.0, "centre_eV": -14.0, "lower_mark_eV": -14.3, "upper_mark_eV": -13.6}, "Ni 3d": {"electrons_per_atom": 8.9, "centre_eV": -1.93, "lower_mark_eV": -3.2, "upper_mark_eV": -1.0}, "Ge 4s": {"electrons_per_atom": 1.6, "centre_eV": -8.58, "lower_mark_eV": -9.5, "upper_mark_eV": -5.3}, "Ge 4p": {"electrons_per_atom": 3.6, "centre_eV": -2.38, "lower_mark_eV": -4.4, "upper_mark_eV": -0.6}}, "states_at_the_fermi_level_per_eV_per_atom": 0.58, "mean_states_per_eV_per_atom_in_ranges_from_the_fermi_level": {"−1.5 to 0 eV": 0.85, "−0.3 to 0 eV": 0.48, "0 to 0.3 eV": 0.62, "0 to 1.5 eV": 0.59}, "shares_at_the_fermi_level_percent": {"Ni 3d": 35, "Ge 4p": 32, "Ba 5d": 25, "Ge 4s": 1, "the rest": 8}, "states_at_the_fermi_level_per_eV_per_atom_of_its_element": {"Ba 5d": 0.43, "Ni 3d": 0.61, "Ge 4s": 0.025, "Ge 4p": 0.55}}, "ground_state": {"method": "r²SCAN", "program": "our DFT code", "energy_above_hull_meV_per_atom": 0, "magnetic_order": "none"}, "notes_on_the_results": {"notes": ["Within 1.5 eV of the Fermi level the density of states, per eV and atom and averaged over about 0.1 eV, is highest (2.61) at the lower end of that range. Within 1.5 eV of the Fermi level it is lowest (0.33) at +0.85 eV."]}, "run_times": {"this_property": ["Our DFT code, r²SCAN single point with density of states, 2 runs (6 atoms, 486 k-points, 3,179-point k-mesh for the density of states): 31 to 32 s each on 16 vCPUs (AMD EPYC).", "Of these, the runs added for the analysis of the shells (methods run: r²SCAN) used 8.3 vCPU-minutes.", "Of these, the runs added for the analysis of the Fermi level (methods run: r²SCAN) used 8.5 vCPU-minutes.", "A calculation may also rest on runs that weren't added for it."]}}